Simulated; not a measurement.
{"formula": "NdYbSe3", "space_group": "Cmcm", "property": "relaxed structure and formation energy", "method": {"name": "r²SCAN+rVV10", "program": "our DFT code", "known_error": "On compounds with a large volume per atom in our tests, it missed measured formation enthalpies by 0.06 eV per atom and volumes by 1.7% on average."}, "notes": ["One compound that might be among its lowest competing phases, Nd₄Yb₁₁Se₂₂ (structure by analogy, space group C2/m, with 37 atoms in its primitive cell), went uncalculated, so the energy above the hull may be too low.", "A learned potential took the relaxation's first steps, and DFT finished it. No distortion of lower symmetry was looked for, except any that an order of spins or orbitals brings, so the crystal may be unstable against one.", "The hull is built from a list of measured and predicted phases of these elements, in the same method. Most of those were relaxed by a learned potential and then loosely by DFT, which in a few left the potential's cell as it was.", "The states at the Fermi level are averaged over about 0.1 eV.", "A label such as Se1 counts that element's sites, in the structure's order.", "The formation energy is relative to double hcp Nd, fcc Yb and trigonal Se.", "Our list of phases has no other structure of this formula, so none was compared.", "Nd is calculated as trivalent, with its 4f electrons held in the core, so their moment and levels are left out. Its PAW file is pslibrary's, regenerated with an added f projector that was set by agreement with VASP.", "r²SCAN+rVV10 can give a metal moments that are too large, or that the real one lacks, and can choose the wrong order."], "caution": "Some of these results are doubtful; see the notes after them.", "values": {"formation_energy_eV_per_atom": -2.064, "energy_above_hull_meV_per_atom": 35, "band_gap_eV": 0.0, "states_at_fermi_level_per_eV_per_atom": 0.31, "unenhanced_sommerfeld_coefficient_mJ_per_K2_per_mol_of_atoms": 0.73, "density_g_per_cm3": 7.05, "volume_Å3_per_atom": 26.12, "magnetic_order_without_the_4f_moments_of_Nd": "antiferromagnetic", "kind_of_order_is_decided_in_this_method": true, "net_moment_without_the_4f_moments_of_Nd_μB_per_formula_unit": 0.0, "dimensions_of_bonding": 3, "is_polar": false, "nearest_neighbours_Å": {"Yb–Se": 2.73, "Nd–Se": 2.92}, "neighbours": {"Nd": "8 Se (2 at 2.92, 4 at 3.06 and 2 at 3.41 Å)", "Yb": "6 Se (2 at 2.73 and 4 at 2.84 Å) [YbSe₆ octahedron, angles 86 to 94°]", "Se1": "2 Yb at 2.73 Å and 2 Nd at 2.92 Å", "Se2": "2 Yb at 2.84 Å and 3 Nd (2 at 3.06 and 1 at 3.41 Å)"}, "lowest_mixture_of_other_formulas": [{"formula": "Yb3Se4", "space_group": "C2/m", "share_of_atoms": 0.467, "formation_energy_eV_per_atom": -2.077, "structure_is_by_analogy": true}, {"formula": "Nd2Se3", "space_group": "Pnma", "share_of_atoms": 0.292, "formation_energy_eV_per_atom": -2.229, "structure_is_by_analogy": true}, {"formula": "Nd10Se19", "space_group": "P4_2/n", "share_of_atoms": 0.242, "formation_energy_eV_per_atom": -1.982, "structure_is_from": "the Materials Project"}], "energy_above_that_mixture_meV_per_atom": 35}, "measured": ["Measured at an unlisted temperature: a = 4.001 Å, b = 13.047 Å and c = 9.859 Å (Journal of Solid State Chemistry 177, 709, 2004; COD 1532902). The relaxed volume is 1.5% larger. In the measured cell, the relaxed fractional coordinates put every atom within 0.03 Å of its measured place.", "Measured: volume 25.74 Å³/atom (diffraction)."], "structure": {"cell": {"a": 4.029, "b": 13.077, "c": 9.916}, "sites": [["Nd", "4c", 0, 0.2517, 0.25], ["Yb", "4a", 0, 0, 0], ["Se", "4c", 0, 0.9129, 0.25], ["Se", "8f", 0, 0.355, 0.5657]], "relaxed_in": "r²SCAN+rVV10", "before_relaxation": {"source": "a measured one from the Crystallography Open Database", "space_group": "Cmcm", "cell": {"a": 4.001, "b": 13.047, "c": 9.859}, "sites": [["Nd", "4c", 0, 0.2515, 0.25], ["Yb", "4a", 0, 0, 0], ["Se", "4c", 0, 0.912, 0.25], ["Se", "8f", 0, 0.3555, 0.5634]]}}, "notes_on_the_results": {"notes": ["Through its 8 Se, Nd shares faces with 2 Nd, edges with 4 Nd and 6 Yb, and corners with 4 Yb. Through its 6 Se, Yb shares edges with 6 Nd and 2 Yb, and corners with 4 Nd and 2 Yb (Yb–Se–Yb 131°).", "The relaxed crystal is itself among the listed phases, one from the Materials Project, and the Materials Project or the COD lists a sample in its space group.", "Holding 4f in the core leaves false steps in formation energy from one lanthanide to the next. The energy above the hull mostly cancels these steps. r²SCAN binds trivalent Yb too weakly, by about 0.6 eV for each Yb atom beyond its usual error, and divalent YbCl₂ by 0.4, in our tests against measurement. It also puts Yb's filled 4f levels too high, which narrows the gap of a compound of divalent Yb or closes it. A frozen 4f shell overstates the lanthanides' contraction.", "A further run with spin–orbit coupling gave no result, since in it the electrons did not reach self-consistency.", "With an open 4f shell on Yb, the crystal may really have a gap: in our tests r²SCAN left none in NaYbS₂, to which HSE06 gave 2.2 eV."]}, "run_times": {"relaxation_and_ground_state": ["Our DFT code, r²SCAN+rVV10 single point, 2 runs (10 atoms): 37 s (144 k-points, light settings) and 1.7 min (48 k-points, spin-polarised) on 4 vCPUs.", "Our DFT code, r²SCAN+rVV10 single point, 14 runs (spin-polarised): from 31 s (10 atoms, 144 k-points, light settings) to 4.5 min (20 atoms, 200 k-points) on 16 vCPUs (AMD EPYC), summing to 19 min.", "Our DFT code, r²SCAN+rVV10 relaxation (10 atoms, 160 k-points, spin-polarised, 6 steps): 3.4 min on 16 vCPUs (AMD EPYC).", "Our DFT code, r²SCAN+rVV10 single point with band energies, 2 runs (20 atoms, 200 k-points, bands at 150 k-points, spin-polarised): 5.3 to 6.9 min each on 16 vCPUs (AMD EPYC)."]}}